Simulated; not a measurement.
{"material": "amorphous Si₄₅C₂₃H₂₁N₁₁ at 2.408 g/cm³", "nominal_atomic_percent": {"C": 23.0, "H": 21.0, "N": 11.0, "Si": 45.0}, "how_its_cells_were_made": "Learned potentials (NEPs) cooled 6 melts of about 119 atoms (starting temperature 3300 to 4000 K) at 8.7 to 120 K/ps, at the stated density. Of several coolings of each, the amorphous one of lowest energy was annealed by the learned potential PET-MAD. The amorphous ones were 6 from the NEP fitted to PBEsol. VASP, in r²SCAN+rVV10 without spin, then relaxed each glass's atoms at 0 K. Springs hindered gas molecules from forming while it was hot. The density is an input. So fast a quench leaves far more dangling bonds than a real film has, and the composition may really crystallise or unmix.", "cell": "Number 2 of 6. One cell's values scatter about the glass's.", "atoms_in_the_cell": {"C": 27, "H": 25, "N": 13, "Si": 53}, "structure": {"method": "A learned potential's quench, last relaxed in r²SCAN+rVV10 by our DFT code.", "cubic_cell_side_angstrom": 11.168, "positions_angstrom": {"C": [[8.33, 3.85, 5.31], [2.03, 7.08, 5.06], [8.16, 6.6, 7.29], [2.24, 11.11, 2.57], [9.9, 10.41, 2.57], [6.82, 5.67, 0.38], [10.1, 2.11, 3.49], [7.64, 6.69, 4.23], [3.4, 4.33, 4.29], [6.22, 4.32, 3.19], [1.62, 3.15, 2.3], [3.77, 2.75, 7.17], [2.05, 6.23, 2.25], [10.52, 7.36, 3.74], [5.7, 5.52, 5.87], [4.49, 1.9, 2.36], [9.15, 4.77, 2.45], [1.41, 5.01, 10.75], [8.62, 7.82, 1.46], [9.61, 6.06, 10.06], [9.6, 4.0, 7.88], [4.43, 0.54, 4.97], [0.16, 4.49, 4.95], [10.06, 4.19, 1.29], [7.44, 8.06, 9.69], [4.13, 4.5, 1.03], [1.48, 1.79, 5.12]], "H": [[10.95, 0.8, 9.68], [1.7, 6.91, 8.94], [4.34, 7.4, 9.78], [2.66, 6.92, 1.64], [5.61, 10.6, 2.87], [8.07, 7.61, 6.82], [8.53, 1.23, 1.36], [2.5, 5.69, 7.35], [9.4, 3.66, 0.58], [2.32, 8.19, 7.52], [2.44, 1.67, 0.35], [7.45, 3.12, 1.12], [7.83, 11.03, 6.15], [0.86, 10.14, 8.36], [6.62, 9.61, 7.3], [5.86, 0.83, 7.29], [7.16, 10.16, 1.46], [0.34, 8.74, 5.86], [7.57, 2.23, 7.49], [6.72, 8.78, 10.08], [0.47, 2.64, 10.01], [11.0, 1.59, 0.89], [3.95, 10.55, 7.41], [1.66, 1.1, 7.73], [8.58, 1.04, 10.17]], "N": [[4.01, 6.55, 10.25], [2.53, 10.02, 5.3], [0.43, 8.76, 1.4], [10.26, 10.65, 5.25], [1.18, 3.68, 7.68], [10.97, 6.3, 6.93], [7.22, 1.4, 3.65], [4.61, 6.95, 3.5], [9.26, 10.44, 8.22], [9.83, 1.55, 6.44], [9.63, 9.75, 10.61], [5.73, 2.84, 5.49], [4.19, 11.11, 0.26]], "Si": [[7.1, 8.82, 2.14], [10.86, 5.57, 0.24], [6.01, 8.94, 6.11], [9.71, 3.88, 4.09], [3.42, 9.93, 1.34], [8.79, 0.97, 2.79], [3.05, 6.17, 3.83], [1.95, 9.96, 9.36], [5.52, 0.79, 3.46], [0.68, 10.05, 2.72], [7.38, 4.46, 1.77], [9.8, 9.25, 1.08], [4.55, 3.72, 2.73], [4.12, 10.19, 5.96], [7.56, 8.57, 4.43], [4.93, 3.31, 10.83], [2.65, 0.38, 4.45], [8.12, 6.93, 11.06], [2.7, 1.64, 1.88], [4.99, 1.59, 6.35], [2.27, 4.62, 1.23], [4.89, 7.97, 2.04], [3.59, 2.63, 9.09], [7.65, 5.56, 5.82], [1.41, 8.85, 4.83], [3.15, 0.5, 10.13], [11.07, 4.54, 6.93], [9.8, 6.84, 8.17], [9.08, 8.91, 9.11], [8.92, 4.45, 9.39], [0.25, 6.4, 5.17], [1.97, 2.3, 6.91], [5.14, 6.97, 6.87], [5.94, 5.96, 4.06], [1.75, 8.77, 0.08], [6.74, 6.69, 8.54], [8.99, 6.6, 2.94], [1.46, 3.58, 9.45], [6.97, 3.03, 4.36], [1.68, 3.48, 4.19], [2.81, 7.01, 6.77], [9.78, 9.35, 4.16], [4.55, 4.04, 5.83], [11.04, 2.67, 1.92], [9.23, 11.1, 6.61], [8.75, 2.84, 6.83], [2.24, 6.65, 10.28], [5.5, 1.2, 0.75], [10.8, 1.22, 5.02], [9.65, 0.11, 9.72], [6.67, 4.66, 9.94], [4.94, 6.14, 0.53], [0.37, 7.05, 2.09]]}}, "density": {"method": "It's an input.", "g_per_cm3": 2.41}, "pressure": {"method": "The static pressure at that density, in r²SCAN+rVV10 by our DFT code.", "known_error": "It was within 1.5 GPa of VASP's in 19 films. It depends on the quench, and isn't a prediction of a deposited film's stress.", "gpa": -2.3}, "thermal_conductivity": {"method": "Calculated by the harmonic theory of Allen and Feldman, in r²SCAN+rVV10 without spin, by our plane-wave PAW DFT code. That relaxed the cell's atoms again at its volume, to 0.003 eV/Å, and found its force constants by perturbation theory, at 500 eV and the k-point (¼, ¼, ¼). They were interpolated to 4×4×4 wavevectors, with the long-ranged forces of the Born charges. A mode's diffusivity sums its couplings to the others by the heat flux, and we gave that sum's delta function a Gaussian's standard deviation of 1.6 meV, which is four spacings of the lower half of the modes. The modes have Bose–Einstein statistics, and the structure is frozen at every temperature. Anharmonicity, the long free paths of sound waves, any electrons' heat and a film's interfaces are left out.", "known_error": "It failed its check, and can read far too low. For 17 films of silicon nitride, silicon and carbon at room temperature, it gave a median 0.7 of the measured value, and 0.4 to 1.0 for eight in ten. It told them apart no better than one constant does. Hydrogenated silicon came out at a third of the measured value, and a bulk diamond-like carbon at under a tenth. Three carbon films read 0.8 to 1.5 at room temperature, and 0.4 to 0.9 at 100 K.", "cautions": ["Some of these results are doubtful; see the notes after them."], "at_300_k_w_per_m_k": 0.882, "along_x_y_and_z_at_300_k_w_per_m_k": [1.02, 0.813, 0.817], "by_temperature_w_per_m_k": {"100 K": 0.373, "150 K": 0.568, "200 K": 0.709, "250 K": 0.809, "300 K": 0.882, "400 K": 0.975, "500 K": 1.03, "600 K": 1.06}, "notes_on_the_results": {"cautions": ["In this cell, halving or doubling the Gaussian changes the value at 100 K by 16%."]}}, "dielectric_response": {"method": "Perturbation theory in r²SCAN+rVV10 by our DFT code, on a shifted 2×2×2 mesh, with the ions' part from the harmonic modes at Γ. One soft mode can dominate that part in a cell.", "known_error": "These weren't checked against measurements, and defect levels in a quenched cell's gap can inflate them. In 16 cells the electronic constant was a median 7% above that of a method in VASP, and the static one 11%.", "electronic_dielectric_constant": 6.63, "static_dielectric_constant": 9.69, "mean_born_charges_e": {"C": -2.46, "H": -0.41, "N": -2.77, "Si": 2.13}}, "run_times": ["r²SCAN+rVV10 relaxation, perturbation theory with a field and Allen–Feldman sums in our DFT code (118 atoms): 882 s on 16 vCPUs (AMD EPYC)."]}